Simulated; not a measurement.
{"formula": "LaCuSe2", "space_group": "P2_1/c", "property": "point defect", "of": {"defect": "Mg on La's site"}, "method": {"name": "HSE06 supercell at one k-point, with the atoms held where r²SCAN left them after a search in PBEsol, and corrected for its size", "program": "VASP 6.6.1, with our DFT code for the band gap and the permittivities, our DFT code for the step to the valence-band top, and pydefect 0.10.1 for the correction", "known_error": "Only two deep acceptors' levels were checked, which were 0.06 and 0.13 eV deeper than measured. Any check of this hybrid's levels against measurement, here or in the notes, used r²SCAN's step from the supercell's highest filled level to the valence-band top. None was repeated with the hybrid's own step, which is used here. That step is calculated in our DFT code, and is taken to be the same in VASP."}, "notes": ["Charges from +1 to −1 were calculated, in a supercell of 48 atoms whose images lie 10.2 Å apart. There, at one mean-value k-point, away from Γ, VASP relaxed ten defect structures with PBEsol, and then, with r²SCAN, the best at each charge that the defect held. A relaxation stops, often at its first step in the second functional, once it is predicted to gain under 4 meV more in the first or 8 meV in the second, and that gain is counted. One that runs out of steps may have up to 50 meV left. The size correction (after Kumagai and Oba) uses a static permittivity of 17 to 21 by axis.", "This Mg has no valence electron left to give once the defect's charge is −1, so at +1 the further holes are on the host's atoms. Only the nearest neighbours are listed, so longer bonds may be left out.", "The remaining notes are on the crystal's structure and ground state.", "r²SCAN puts Cu's and Ag's filled d levels too high, so such a compound's gap is typically 0.6 to 1.1 eV too narrow, and can close."], "caution": "Some of these results are doubtful; see the notes after them.", "values": {"host_band_gap_eV": 1.72, "stable_charges": [1, -1], "further_charges_may_be_stable": true, "transition_levels": [{"charges": "+1/-1", "above_valence_band_eV": null, "below_conduction_band_eV": null}]}, "structure": {"cell": {"a": 6.853, "b": 7.596, "c": 7.24, "beta": 97.26}, "sites": [["La", "4e", 0.191, 0.0503, 0.2999], ["Cu", "4e", 0.4314, 0.6571, 0.452], ["Se", "4e", 0.0901, 0.7249, 0.4985], ["Se", "4e", 0.4088, 0.1144, 0.7229]], "relaxed_in": "r²SCAN", "starting_structure": "a measured one from the Crystallography Open Database"}, "ground_state": {"method": "r²SCAN", "program": "our DFT code", "energy_above_hull_meV_per_atom": 0, "magnetic_order": "none"}, "notes_on_the_results": {"notes": ["VASP then ran HSE06 on two of the defect's structures and on the perfect cell, with the atoms held. Those are the states that were stable in r²SCAN or might become so, and the hybrid hasn't tested any other charge. The valence-band top is the perfect cell's highest level, moved by HSE06's own step from its k-point to the true top, and the gap of 1.7 eV is HSE06's by our DFT code. The step from the perfect cell's highest filled level to the valence-band top is 0.35 eV, by two HSE06 runs in our DFT code on r²SCAN's structures: the perfect supercell at its one k-point, and the crystal's own cell on a k-mesh. Having only one k-point shifts that level, usually downwards through the exact exchange, and counting the step from it cancels that error.", "As the Fermi level rises through the gap, the defect's charge goes from +1 to −1. A charge between +1 and −1 may be stable too.", "At a charge of −1, it has 6 Se at 2.72 to 3.15 Å and 3 Cu at 3.35 to 3.54 Å, where La had 7 Se at 2.98 to 3.27 Å and 3 Cu at 3.45 to 3.55 Å (of which 1 Se is now 3.66 Å away), and lies 0.3 Å off the site. At a charge of +1, it has 5 Se at 2.59 to 3.33 Å and 1 Cu at 3.57 Å, where La had 7 Se at 2.98 to 3.27 Å and 3 Cu at 3.45 to 3.55 Å (of which 2 Cu are now 4.04 to 4.09 Å away and 2 Se are now 3.42 to 3.84 Å away), and lies 0.7 Å off the site, and one Se atom has moved 1.1 Å towards the defect's site, and two Se have formed a bond of 2.52 Å.", "Much of the conduction-band bottom lies on La, whose 4f levels r²SCAN misplaces, so the defect's levels are less sure than usual.", "The level (+1/−1) lies so near the valence-band top that the charge +1 may not be stable.", "With two or more holes, this defect may have a lower structure than the search found, since the atoms around it can then bond or move in more ways than were tried. So the values that this is likeliest to change aren't given, and the others are for the structures that were found."]}, "run_times": {"this_property": ["Our DFT code, r²SCAN single point (16 atoms, 36 k-points): 19 s on 4 vCPUs (AMD EPYC).", "Our DFT code, HSE06 single point with band energies (16 atoms, 40 k-points, bands at 1 k-point): 4.7 min on 16 vCPUs (AMD EPYC).", "Our DFT code, r²SCAN single point with band energies (16 atoms, 60 k-points, bands at 4 k-points): 26 s on 4 vCPUs (AMD EPYC).", "Our DFT code, r²SCAN DFPT Γ-point phonons, permittivity and Born charges with their ground state (16 atoms, 60 k-points, further k-points of its own for the field's response): 4.2 min on 16 vCPUs (AMD EPYC).", "pydefect, finite-size charge corrections, 11 runs: 2 to 3 s each on 4 vCPUs, summing to 26 s.", "Our DFT code, HSE06 single point of the perfect supercell for the step to the valence-band top (48 atoms, 1 k-point): 41 s on 16 vCPUs (Intel Xeon).", "Our DFT code, HSE06 single point with band edges for the step to the valence-band top (16 atoms, 64 k-points): 80 s on 16 vCPUs (Intel Xeon).", "Its runs, timed or not, include those on the perfect crystal, and the semilocal search for the defect's structures."]}}